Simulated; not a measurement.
{"formula": "ZrTiCo", "space_group": "P4/nmm", "property": "electric field gradients and quadrupole couplings", "method": {"name": "r²SCAN", "program": "dft", "known_error": "In our tests on 74 crystals, 83 quadrupole couplings of various elements lay typically 10% from the measured ones, and within 25% four times in five, though small ones can be far off."}, "notes": ["The gradients are for atoms at rest. Vzz is the tensor's principal value of largest size. A coupling is the size of eQVzz/h, for the isotope's tabulated quadrupole moment Q (Stone, IAEA, INDC(NDS)-0833, 2021).", "The remaining notes are on the crystal's structure and ground state.", "r²SCAN puts the magnetic metals Cr, Fe and Co too low in energy beside many of their compounds, so one that has been made can seem unstable, most of all where that element is among its competing phases."], "caution": "Some of these results are doubtful; see the notes after them.", "structure": {"origin_choice": 2, "cell": {"a": 4.122, "c": 5.938}, "sites": [["Zr", "2c", 0.25, 0.25, 0.3761], ["Ti", "2a", 0.75, 0.25, 0], ["Co", "2c", 0.25, 0.25, 0.7804]], "relaxed_in": "r²SCAN", "starting_structure": "a calculated one from the Alexandria database"}, "values": {"sites": {"Zr": {"Vzz_1e21_V_per_m2": 4.33, "asymmetry": 0.0, "isotope": "91Zr", "quadrupole_coupling_size_MHz": 18.4, "highest_NQR_line_MHz": 5.53}, "Ti": {"Vzz_1e21_V_per_m2": 1.13, "asymmetry": 0.0, "isotope": "49Ti", "quadrupole_coupling_size_MHz": 6.75, "highest_NQR_line_MHz": 1.45}, "Co": {"Vzz_1e21_V_per_m2": 3.21, "asymmetry": 0.0, "Vzz_axis": "along c (towards a neighbouring Zr)", "isotope": "59Co", "quadrupole_coupling_size_MHz": 32.6, "highest_NQR_line_MHz": 6.99}}}, "ground_state": {"method": "r²SCAN", "program": "dft", "energy_above_hull_meV_per_atom": 72, "magnetic_order": "none"}, "notes_on_the_results": {"notes": ["By Löwdin's projections, Co's d orbitals hold 7.91 electrons, and dxy + dx²−y² − (dxz + dyz)/2 − dz² is −0.08, with z along the axis of Vzz. These counts move charge from anions to cations, so they compare only between sites with like neighbours, and to about 0.03 electron. A positive imbalance makes Vzz more positive, but uneven p orbitals, which aren't counted, often outweigh it.", "At Zr and Ti, a coarser mesh of k-points may change the gradient by up to a quarter, or by 0.04 × 10²¹ V/m² where it is small.", "The remaining notes are on the crystal's structure and ground state.", "Another structure of this formula, one from Alexandria in space group Imma, lies 9 meV per atom below the crystal."]}, "run_times": {"this_property": ["r²SCAN single point with electric field gradients (6 atoms, 3,920 k-points): 12 s on 16 vCPUs (AMD EPYC).", "r²SCAN single point with electric field gradients (6 atoms, 1,792 k-points): 24 s on 4 vCPUs (AMD EPYC).", "r²SCAN single point (6 atoms, 864 k-points): 20 s on 4 vCPUs (AMD EPYC).", "Together these used 6.1 vCPU-minutes."]}}